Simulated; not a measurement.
{"formula": "Pd2AuZn6", "space_group": "P-62m", "property": "optical response and colour of a metal", "method": {"name": "r²SCAN", "program": "dft", "known_error": "In our tests on 21 metals, its reflectance near 633 nm missed the measured one by 4 percentage points in the median, but by 19 to 28 in copper, TiN and AuAl₂, and in an earlier test by 38 in VN."}, "notes": ["The spectrum is that of independent particles, without local fields or spin–orbit coupling. The free electrons' damping isn't calculated, but taken as 0.1 eV. The transitions between bands are smeared by 0.1 eV, and their lifetimes, which would smooth peaks and dips, are left out.", "A reflectance is a flat surface's at normal incidence, and the colour is that of its mirror reflection in daylight. They and ε are means over polarisations. The film is free-standing and has that mean ε, and the sunlight is AM1.5G. The sphere is far smaller than the wavelength, and a value for a range is a mean over photon energy. The dip is the lowest clear local minimum from 390 to 750 nm, and its place is only rough.", "The lowest plasmon is taken as the first energy at which ε₁ rises through zero with an ε₂ under 2, or under 5 if that zero is sharp. The strongest peak of energy loss can lie far higher. Over 8 eV ε₁ often grazes zero, so the plasmon can be many eV wide, and another zero could have counted. Its energy hasn't been tested against measurement."], "values": {"unscreened_plasma_energy_of_free_electrons_eV": 7.05, "least_unscreened_plasma_energy_over_polarisations_eV": 5.68, "polarisation_of_plasmon_and_onset": "across c", "lowest_plasmon_eV": 10.86, "interband_onset_eV": null, "reflectance_percent": {"450 nm": 51, "550 nm": 65, "633 nm": 79, "650 nm": 82}, "permittivity_at_633_nm": {"ε1": -14, "ε2": 7.3}, "dip_in_reflectance": {"wavelength_nm": 450, "reflectance_percent": 51}, "interband_ε2": {"0.5 eV": 89, "0.75 eV": 65, "1 eV": 30, "1.25 eV": 30, "1.5 eV": 21, "2 eV": 6.9, "3 eV": 12, "5 eV": 5.1}, "plasmonic_quality_−ε1/ε2_at_633_nm": 1.9, "colour_CIELAB": {"L*": 85, "a*": 4, "b*": 13, "C*": 13}, "sunlight_absorbed_by_an_opaque_piece_percent": 24, "daylight_through_a_10_nm_film_percent": 37, "width_of_hyperbolic_range_eV": 0.0, "absorption_of_a_small_sphere_in_water_um2_per_um3": {"400 to 700 nm": 21, "700 to 1350 nm": 1.9}, "mean_interband_ε2_from_800_to_2500_nm": 42}, "structure": {"cell": {"a": 7.383, "c": 2.801}, "sites": [["Pd", "2c", "1/3", "2/3", 0], ["Au", "1b", 0, 0, 0.5], ["Zn", "3f", 0.3073, 0, 0], ["Zn", "3g", 0.625, 0, 0.5]], "relaxed_in": "r²SCAN", "starting_structure": "a calculated one from the Alexandria database"}, "ground_state": {"method": "r²SCAN", "program": "dft", "energy_above_hull_meV_per_atom": 70, "magnetic_order": "none"}, "notes_on_the_results": {"notes": ["The free electrons' plasma energy is 7.05 eV (7.6 across c and 5.7 along c). The plasmon is given for light polarised across c, where the crystal conducts best. With the transitions between bands, the lowest plasmon lies at 10.86 eV, where that polarisation's ε₁ rises through zero and ε₂, with the free electrons' part, is 1.8.", "Up to 8 eV, the mean ε₂ of the transitions between bands has a local peak of 12 at 3.0 eV. For light polarised across c, the ε₂ of the transitions between bands is already over 1 at 0.3 eV, the lowest energy that is looked at, so no onset is given. A clear window, in which it stays under 1 just above the plasmon, is looked for only where the plasmon lies under 5 eV.", "At 633 nm, by axis, ε is −16 + 6.1i across c and −9.5 + 9.7i along c. Depending on the polarisation, it reflects 85% across c and 67% along c, a contrast of 17 points by the unrounded values.", "The absorption of a small sphere of it in water has no strong, clear peak between 0.5 and 5 eV, but rises to 105 μm² per μm³ by 5 eV. The sphere's plasmon needs ε₁ near −3.5 and a small ε₂."]}, "run_times": {"this_property": ["r²SCAN single point with independent-particle optics (9 atoms, 540 k-points, 117 bands, k·p interpolation between the k-points): 1.8 min on 4 vCPUs (AMD EPYC)."]}}